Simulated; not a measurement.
{"formula": "Zn2Ga4Al3", "space_group": "P3m1", "property": "Bader charges", "method": {"name": "r²SCAN, with Bader's analysis of the density", "program": "our DFT code", "known_error": "In our tests on over 100 crystals, our DFT code's and VASP's mean charges of an element differed by 0.01 e in the median, and by about 0.3 e at most, in perchlorates, where our DFT code's match a calculation with all the electrons."}, "notes": ["Sites are numbered by element in the order of the structure's list, and are given only where an element's atoms differ by 0.05 e or more.", "A Bader charge is not an oxidation state: in a salt it's usually smaller, and in an alloy it also counts how the atoms share the space.", "Our own script averages the atoms' charges, and gives any maximum of the density on a bond between two like atoms of a non-metal or metalloid to those atoms.", "Electrons between the atoms, as in an electride, count as an atom's unless the density has a maximum there."], "structure": {"cell": {"a": 2.859, "c": 21.111}, "sites": [["Zn", "1a", 0, 0, 0], ["Zn", "1a", 0, 0, 0.2096], ["Ga", "1a", 0, 0, 0.331], ["Ga", "1a", 0, 0, 0.5519], ["Ga", "1b", "1/3", "2/3", 0.6685], ["Ga", "1b", "1/3", "2/3", 0.8917], ["Al", "1a", 0, 0, 0.7799], ["Al", "1b", "1/3", "2/3", 0.1053], ["Al", "1b", "1/3", "2/3", 0.4404]], "relaxed_in": "r²SCAN", "starting_structure": "a calculated one from the Alexandria database"}, "values": {"mean_charges_e": {"Zn": -0.15, "Ga": -0.19, "Al": 0.35}, "charges_of_unlike_sites_e": {"Ga1": -0.2, "Ga2": -0.16, "Ga3": -0.17, "Ga4": -0.22}, "mean_basin_volumes_Å3": {"Zn": 16.5, "Ga": 17.9, "Al": 14.9}}, "ground_state": {"method": "r²SCAN", "program": "our DFT code", "energy_above_hull_meV_per_atom": 123, "magnetic_order": "none"}, "run_times": {"this_property": ["Our DFT code, r²SCAN single point with Bader charges (9 atoms, 867 k-points): 33 s on 4 vCPUs (AMD EPYC)."]}}